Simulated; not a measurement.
{"film": "amorphous In–Ga–Zn oxide (In:Ga:Zn = 3:1:1)", "defect": "an oxygen vacancy", "method": "Plane-wave PAW DFT in VASP 6.6.1, with the potentials In_d, Ga_d_GW, Zn, O and H, at 450 eV, in a periodic amorphous cell of about 72 metal atoms, made self-consistent at the one k-point (¼, ¼, ¼). Each run begins with a rough one in PBEsol, which in a charged cell gives a BRMIX warning, as it starts from neutral atoms. Every run is a single point at a structure that r²SCAN relaxed in our DFT code, in a cell that a learned potential had quenched. A defect's structure is a minimum from a search about one site. It needn't be the lowest there, nor its charge the stable one. The cell has one defect for about 100 O, and a uniform background cancels any charge. Its O are matched to the perfect film's by the least movement, which also names any vacant site, and a distance from the defect is from the nearest of that site and its H. r²SCAN and LAK are meta-GGAs, and HSE06 is a screened hybrid. A shift is a core electron's binding energy, as XPS sees it, less its element's mean in the perfect cell. An initial-state shift has no hole, and is that of the depth of r²SCAN's 1s level, for the metals too. A shift with the hole comes from the cost in total energy of taking an electron from one atom's O 1s, In 3d, Ga 2p or Zn 2p shell and out of the cell, while the valence electrons relax, without spin, and the atoms and the other core electrons are held. That cost less the 1s level's depth is set against its mean over eight O, or two atoms of that metal, drawn at random from the perfect cell, and the difference is added to the initial-state shift. A defect's cell is aligned with the perfect one on the levels of the half of the atoms that lie furthest from the defect. The atoms described are any hydroxyl's O, the nearest metal to any H on metal and, where electrons are trapped, the nearby metal or pair of metals whose spheres gain most s electrons in r²SCAN. Beside an H, those must also match the metals that hold the electrons in our DFT code. If that leaves no O or no metal, the most changed one is added, which is that within 4 Å whose 1s level the defect moves most, up or down. In, Ga and Zn count as bonded to O within 2.65, 2.35 and 2.5 Å, and to H within 2.45, 2.2 and 2.25, and H to O within 1.3. Sites with no such form, which can be most of them, give no value. Two sites that lead to one form count once, and a quantity is over those that have it in all its methods.", "film's_making": "The film is modelled by 8 cubic, periodic and stoichiometric cells of 168 atoms, with no surface and no hydrogen of their own. A learned potential cooled each from a melt, at 10 K/ps from 1,900 to 700 K, at no pressure. r²SCAN relaxed the cells to zero pressure, though a cube keeps a shear stress of about 1 GPa, and aged them: it put a vacancy (neutral, and +2) or a proton at each O, or a hydride beside each metal atom, relaxed, undid that and relaxed again, and kept any form that was over 0.04 eV lower with no O–O or metal–metal bond. A wider search can still find lower ones. A sputtered or ALD film isn't made so, and its structure may differ.", "known_errors": "An initial-state shift can have the wrong sign beside a defect: in our first 450 or so defects, r²SCAN's hole added 0.4 to 1.0 eV at a hydroxyl, and took 0.3 to 1.0 eV from a metal with trapped electrons, 0.2 ± 0.1 from a hydride's metal and 0.1 ± 0.2 from an O beside a vacancy. Beside a charged defect that was alone, with no free carriers, the shifts would be roughly 0.2 eV higher for each positive charge and lower for each negative one, which can be 100% of them, and that isn't added. The few drawn atoms leave the zero of the shifts with a hole unsure by about 0.04 eV, or 8% of a shift of 0.5 eV. In five defects' cells, a cutoff of 600 eV or four k-points moved r²SCAN's shifts by at most 0.01 eV, or 2% of their mean size. Between gases, such shifts were within about 5% of those of PySCF with all electrons, though each metal had only two or three gases. No larger cell was tried, and no second code has repeated a film.", "lab_check": "Against hydroxyls' measured O 1s shifts in eight crystalline hydroxides and oxyhydroxides, r²SCAN's were 14% (0.16 eV) off on average, mostly too small, which passes our bar of 25%. LAK's and HSE06's were 12% off. In amorphous InGaZnO₄, ZnGa₂O₄ and ZnAl₂O₄, seven separations of O 1s from a metal's line, less the same in that metal's own oxide, were 92% (0.23 eV) off in r²SCAN, which misses that bar, though the sources themselves scatter by 0.1 to 0.3 eV. The shifts of metal–metal bonds in GaSe and InSe had the right sign and were 33% too small, but are too few for a test. No shift at a vacancy or a hydride was checked.", "summary_of": "XPS shifts", "density_g/cm³": 6.27, "cells": 8, "the Ga 2p shift of a metal with a share of the trapped electrons at charge 0, with the hole, in eV": {"values": 10, "how_many_of_those_are_of_a_form_that": {"is shallow in r²SCAN, and may ionise in a larger cell": 3, "lies over another that a wider search found at its site": 1, "leaves a lasting rearrangement of the film": 1}, "mean": {"r²SCAN": -0.31, "LAK": -0.34, "HSE06": -0.33}, "standard_deviation": {"r²SCAN": 0.27, "LAK": 0.28, "HSE06": 0.3}, "least": {"r²SCAN": -0.66, "LAK": -0.69, "HSE06": -0.72}, "most": {"r²SCAN": 0.14, "LAK": 0.12, "HSE06": 0.15}, "mean_by_the_atom's_neighbours,_or_for_a_hydroxyl's_H_by_its_O's": {"3 O (7 values)": {"r²SCAN": -0.38, "LAK": -0.43, "HSE06": -0.4}, "4 O (3 values)": {"r²SCAN": -0.12, "LAK": -0.15, "HSE06": -0.15}}}, "the In 3d shift of a metal with a share of the trapped electrons at charge 0, with the hole, in eV": {"values": 39, "how_many_of_those_are_of_a_form_that": {"is shallow in r²SCAN, and may ionise in a larger cell": 9, "lies over another that a wider search found at its site": 1, "leaves a lasting rearrangement of the film": 7, "relaxes to another structure in HSE06": 2}, "mean": {"r²SCAN": -0.24, "LAK": -0.26, "HSE06": -0.3}, "standard_deviation": {"r²SCAN": 0.24, "LAK": 0.25, "HSE06": 0.28}, "least": {"r²SCAN": -0.79, "LAK": -0.82, "HSE06": -0.93}, "most": {"r²SCAN": 0.19, "LAK": 0.17, "HSE06": 0.17}, "mean_by_the_atom's_neighbours,_or_for_a_hydroxyl's_H_by_its_O's": {"3 O (6 values)": {"r²SCAN": -0.13, "LAK": -0.15, "HSE06": -0.16}, "4 O (24 values)": {"r²SCAN": -0.25, "LAK": -0.27, "HSE06": -0.31}, "5 O (8 values)": {"r²SCAN": -0.34, "LAK": -0.36, "HSE06": -0.42}}}, "the In 3d shift of the most changed metal within 4 Å at charge +2, with the hole, in eV": {"values": 23, "how_many_of_those_are_of_a_form_that": {"leaves a lasting rearrangement of the film": 8, "relaxes to another structure in HSE06": 1, "lies over another that a wider search found at its site": 5}, "mean": {"r²SCAN": 0.49, "LAK": 0.49, "HSE06": 0.54}, "standard_deviation": {"r²SCAN": 0.28, "LAK": 0.29, "HSE06": 0.3}, "least": {"r²SCAN": 0.08, "LAK": 0.04, "HSE06": 0.1}, "most": {"r²SCAN": 0.94, "LAK": 0.97, "HSE06": 1.04}, "mean_by_the_atom's_neighbours,_or_for_a_hydroxyl's_H_by_its_O's": {"4 O (8 values)": {"r²SCAN": 0.71, "LAK": 0.7, "HSE06": 0.79}, "5 O (14 values)": {"r²SCAN": 0.34, "LAK": 0.34, "HSE06": 0.38}}}, "the O 1s shift of the most changed O within 4 Å at charge +2, with the hole, in eV": {"values": 34, "how_many_of_those_are_of_a_form_that": {"leaves a lasting rearrangement of the film": 10, "relaxes to another structure in HSE06": 1, "lies over another that a wider search found at its site": 5}, "mean": {"r²SCAN": 0.51, "LAK": 0.52, "HSE06": 0.53}, "standard_deviation": {"r²SCAN": 0.36, "LAK": 0.36, "HSE06": 0.37}, "least": {"r²SCAN": -0.32, "LAK": -0.34, "HSE06": -0.34}, "most": {"r²SCAN": 1.48, "LAK": 1.49, "HSE06": 1.56}, "mean_by_the_atom's_neighbours,_or_for_a_hydroxyl's_H_by_its_O's": {"In2Ga (3 values)": {"r²SCAN": 0.57, "LAK": 0.61, "HSE06": 0.61}, "In2GaZn (5 values)": {"r²SCAN": 0.69, "LAK": 0.71, "HSE06": 0.72}, "In3 (4 values)": {"r²SCAN": 0.17, "LAK": 0.2, "HSE06": 0.2}, "In4 (4 values)": {"r²SCAN": 0.47, "LAK": 0.48, "HSE06": 0.52}, "InGaZn (5 values)": {"r²SCAN": 0.18, "LAK": 0.19, "HSE06": 0.19}}}, "the O 1s shift of the most changed O within 4 Å at charge 0, with the hole, in eV": {"values": 31, "how_many_of_those_are_of_a_form_that": {"is shallow in r²SCAN, and may ionise in a larger cell": 9, "lies over another that a wider search found at its site": 1, "leaves a lasting rearrangement of the film": 5, "relaxes to another structure in HSE06": 1}, "mean": {"r²SCAN": 0.1, "LAK": 0.08, "HSE06": 0.08}, "standard_deviation": {"r²SCAN": 0.42, "LAK": 0.42, "HSE06": 0.42}, "least": {"r²SCAN": -0.62, "LAK": -0.63, "HSE06": -0.63}, "most": {"r²SCAN": 0.83, "LAK": 0.82, "HSE06": 0.78}, "mean_by_the_atom's_neighbours,_or_for_a_hydroxyl's_H_by_its_O's": {"In2Ga (3 values)": {"r²SCAN": 0.01, "LAK": -0.01, "HSE06": -0.01}, "In2GaZn (3 values)": {"r²SCAN": 0.31, "LAK": 0.31, "HSE06": 0.3}, "In3 (6 values)": {"r²SCAN": -0.4, "LAK": -0.42, "HSE06": -0.4}, "In3Ga (4 values)": {"r²SCAN": 0.58, "LAK": 0.57, "HSE06": 0.58}, "InGaZn2 (3 values)": {"r²SCAN": 0.4, "LAK": 0.35, "HSE06": 0.37}}}, "the Zn 2p shift of the most changed metal within 4 Å at charge +2, with the hole, in eV": {"values": 8, "how_many_of_those_are_of_a_form_that": {"leaves a lasting rearrangement of the film": 2}, "mean": {"r²SCAN": 0.62, "LAK": 0.63, "HSE06": 0.64}, "standard_deviation": {"r²SCAN": 0.27, "LAK": 0.27, "HSE06": 0.29}, "least": {"r²SCAN": 0.15, "LAK": 0.14, "HSE06": 0.13}, "most": {"r²SCAN": 0.99, "LAK": 0.97, "HSE06": 1.05}, "mean_by_the_atom's_neighbours,_or_for_a_hydroxyl's_H_by_its_O's": {"3 O (3 values)": {"r²SCAN": 0.74, "LAK": 0.75, "HSE06": 0.79}, "4 O (5 values)": {"r²SCAN": 0.54, "LAK": 0.56, "HSE06": 0.56}}}, "the change from the perfect film in the mean initial-state shift of the O within 4 Å of the defect at charge +2, in eV": {"values": 34, "how_many_of_those_are_of_a_form_that": {"leaves a lasting rearrangement of the film": 10, "relaxes to another structure in HSE06": 1, "lies over another that a wider search found at its site": 5}, "mean": {"r²SCAN": 0.21}, "standard_deviation": {"r²SCAN": 0.1}, "least": {"r²SCAN": -0.02}, "most": {"r²SCAN": 0.42}}, "the change from the perfect film in the mean initial-state shift of the O within 4 Å of the defect at charge 0, in eV": {"values": 31, "how_many_of_those_are_of_a_form_that": {"is shallow in r²SCAN, and may ionise in a larger cell": 9, "lies over another that a wider search found at its site": 1, "leaves a lasting rearrangement of the film": 5, "relaxes to another structure in HSE06": 1}, "mean": {"r²SCAN": 0.06}, "standard_deviation": {"r²SCAN": 0.08}, "least": {"r²SCAN": -0.06}, "most": {"r²SCAN": 0.31}}, "the change from the perfect film in the number of the cell's O with an initial-state shift of over +0.8 eV at charge +2": {"values": 34, "how_many_of_those_are_of_a_form_that": {"leaves a lasting rearrangement of the film": 10, "relaxes to another structure in HSE06": 1, "lies over another that a wider search found at its site": 5}, "mean": {"r²SCAN": 0.85}, "standard_deviation": {"r²SCAN": 1.18}, "least": {"r²SCAN": -1.0}, "most": {"r²SCAN": 5.0}}, "the change from the perfect film in the number of the cell's O with an initial-state shift of over +0.8 eV at charge 0": {"values": 31, "how_many_of_those_are_of_a_form_that": {"is shallow in r²SCAN, and may ionise in a larger cell": 9, "lies over another that a wider search found at its site": 1, "leaves a lasting rearrangement of the film": 5, "relaxes to another structure in HSE06": 1}, "mean": {"r²SCAN": -0.03}, "standard_deviation": {"r²SCAN": 1.05}, "least": {"r²SCAN": -2.0}, "most": {"r²SCAN": 2.0}}}